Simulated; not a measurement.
{"formula": "Hf2ZrSb", "space_group": "Cmcm", "property": "optical response and colour of a metal", "method": {"name": "r²SCAN", "program": "dft", "known_error": "In our tests on 21 metals, its reflectance near 633 nm missed the measured one by 4 percentage points in the median, but by 19 to 28 in copper, TiN and AuAl₂, and in an earlier test by 38 in VN."}, "notes": ["The spectrum is that of independent particles, without local fields or spin–orbit coupling. The free electrons' damping isn't calculated, but taken as 0.1 eV. The transitions between bands are smeared by 0.1 eV, and their lifetimes, which would smooth peaks and dips, are left out.", "A reflectance is a flat surface's at normal incidence, and the colour is that of its mirror reflection in daylight. They and ε are means over polarisations. The film is free-standing and has that mean ε, and the sunlight is AM1.5G. The sphere is far smaller than the wavelength, and a value for a range is a mean over photon energy.", "The lowest plasmon is taken as the first energy at which ε₁ rises through zero with an ε₂ under 2, or under 5 if that zero is sharp. The strongest peak of energy loss can lie far higher. Over 8 eV ε₁ often grazes zero, so the plasmon can be many eV wide, and another zero could have counted. Its energy hasn't been tested against measurement."], "structure": {"cell": {"a": 4.181, "b": 20.494, "c": 4.207}, "sites": [["Hf", "4c", 0, 0.0557, 0.25], ["Hf", "4c", 0, 0.4441, 0.25], ["Zr", "4c", 0, 0.8058, 0.25], ["Sb", "4c", 0, 0.6641, 0.25]], "relaxed_in": "r²SCAN", "starting_structure": "a calculated one from the Alexandria database"}, "values": {"unscreened_plasma_energy_of_free_electrons_eV": 3.57, "least_unscreened_plasma_energy_over_polarisations_eV": 2.39, "polarisation_of_plasmon_and_onset": "along c", "lowest_plasmon_eV": 17.19, "interband_onset_eV": null, "reflectance_percent": {"450 nm": 44, "550 nm": 46, "633 nm": 52, "650 nm": 53}, "permittivity_at_633_nm": {"ε1": -1.0, "ε2": 17}, "interband_ε2": {"0.5 eV": 56, "0.75 eV": 37, "1 eV": 28, "1.25 eV": 25, "1.5 eV": 23, "2 eV": 16, "3 eV": 13, "5 eV": 11}, "plasmonic_quality_−ε1/ε2_at_633_nm": 0.06, "colour_CIELAB": {"L*": 74, "a*": 5, "b*": 4, "C*": 6}, "sunlight_absorbed_by_an_opaque_piece_percent": 46, "daylight_through_a_10_nm_film_percent": 31, "width_of_hyperbolic_range_eV": 0.0, "absorption_of_a_small_sphere_in_water_um2_per_um3": {"400 to 700 nm": 16, "700 to 1350 nm": 5.7}, "mean_interband_ε2_from_800_to_2500_nm": 32}, "ground_state": {"method": "r²SCAN", "program": "dft", "energy_above_hull_meV_per_atom": 8, "magnetic_order": "none"}, "notes_on_the_results": {"notes": ["The free electrons' plasma energy is 3.57 eV (3.8 along a, 2.4 along b and 4.3 along c). The plasmon is given for light polarised along c, where the crystal conducts best. That polarisation's ε₁ first rises through zero at 1.33 eV, but with an ε₂ of 20 that is too damped to count as a plasmon. The lowest zero that is sharp, or has little loss, is the plasmon at 17.19 eV.", "For light polarised along c, the ε₂ of the transitions between bands is already over 1 at 0.3 eV, the lowest energy that is looked at, so no onset is given. A clear window, in which it stays under 1 just above the plasmon, is looked for only where the plasmon lies under 5 eV.", "At 633 nm, depending on the polarisation, it reflects 51% along a, 56% along b and 50% along c, a contrast of 6 points.", "The absorption of a small sphere of it in water has no strong, clear peak between 0.5 and 5 eV, but rises to 43 μm² per μm³ by 5 eV. The sphere's plasmon needs ε₁ near −3.5 and a small ε₂.", "From 4.63 eV to 5.75 eV, ε₁ is negative for one polarisation and positive for another, and that is the widest of several such stretches. But to count as hyperbolic it has to be larger in size than ε₂ in both, and no such range is 0.05 eV wide. Within that stretch it comes nearest at 5.51 eV, where ε is −2.9 + 11i along a, 3.3 + 12i along b and −3.0 + 12i along c."]}, "run_times": {"this_property": ["r²SCAN single point with independent-particle optics (8 atoms, 432 k-points, 163 bands, k·p interpolation between the k-points): 3.1 min on 4 vCPUs (AMD EPYC)."]}}